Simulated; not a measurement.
{"formula": "ErPt2", "space_group": "Fd-3m", "property": "a structure, formation energy and energy above competing phases from up to four learned potentials", "method": {"name": "a look by learned potentials, starting from the crystal as relaxed in r²SCAN", "program": "UPET 0.3.1; MACE 0.3.16; ASE 3.30", "run_in": "the learned potential PET-OMat", "as_run": ["Learned potentials relaxed the crystal again, with its symmetry kept, so the structure and all values here come from their relaxations and not from DFT's. They give no moments and no gap. This is PET-OMat's structure."], "in_general": "Up to four learned potentials, and not DFT, relax the crystal, its elements and its likeliest competing phases: PET-MAD 1.6 and PET-OMATPES, which learned r²SCAN, and PET-OMat and MACE-MPA-0, which learned PBE. The first that suits it gives the values. None has dispersion or tells magnetic orders apart. For nine in ten dense, nonmagnetic crystals, volume was within 1% of r²SCAN's, and energy above competing phases within 25 meV per atom. ASE relaxes each structure, and our own scripts compare their energies. A gas is taken as a solid, with a fixed correction to r²SCAN's gas in the potentials that learned that functional.", "caveats": ["PET-OMat learned PBE, so this tool's usual accuracy against r²SCAN doesn't hold here. In our tests its volumes were typically 2% larger than r²SCAN's, and its formation energies up to 0.3 eV per atom higher, though most of that cancelled in the energy above competing phases.", "Our PAW files hold the 4f electrons of Er in the core, as those of a trivalent ion, so its 4f moments and levels are left out unless a method treats that shell by name."]}, "notes": ["potential | learned from | space group | volume (Å³ per atom) | formation energy (eV per atom) | height above the lowest mixture (meV per atom)", "PET-MAD is left out, since it didn't learn Er soundly. PET-OMATPES is left out, since it learned Er with 4f in the valence, where our DFT holds it in the core.", "PET-OMat learned PBE, so this tool's usual accuracy against r²SCAN doesn't hold here. In our tests its volumes were typically 2% larger than r²SCAN's, and its formation energies up to 0.3 eV per atom higher, though most of that cancelled in the energy above competing phases.", "Fixed settings of the potentials' relaxations of a crystal and its competing phases, unless a run says otherwise: BFGS moves the atoms and the cell together, in steps of up to 0.15 Å, until the forces are under 0.003 eV/Å or ten energies in a row lie within 0.04 meV per atom. It stops after 300 steps, or fewer in a cell of over 20 atoms, and has then settled only if its energy moved by under 2 meV per atom in the last fifth of those steps."], "structure": {"origin_choice": 2, "cell": {"a": 7.6}, "sites": [["Er", "8a", 0.125, 0.125, 0.125], ["Pt", "16d", 0.5, 0.5, 0.5]], "relaxed_in": "r²SCAN", "starting_structure": "a measured one from the Crystallography Open Database"}, "values": {"volume_in_a_learned_potential_at_its_own_relaxed_structure_in_Å³_per_atom": 18.66, "formation_energy_in_a_learned_potential_at_its_own_relaxed_structures_in_eV_per_atom": -1.122, "energy_above_competing_phases_in_a_learned_potential_at_its_own_relaxed_structures_in_meV_per_atom": 36}, "notes_on_the_results": {"notes": ["Learned potentials relaxed the crystal again, with its symmetry kept, so the structure and all values here come from their relaxations and not from DFT's. They give no moments and no gap. This is PET-OMat's structure.", "Relaxed ErPt₂: space group Fd-3m, 6 atoms in the primitive cell, 18.66 Å³ per atom, 16.54 g/cm³", "{\"group\": \"Fd-3m\", \"origin\": 2, \"cell\": {\"a\": 7.65}, \"sites\": [[\"Er\", \"8a\", 0.125, 0.125, 0.125], [\"Pt\", \"16d\", 0.5, 0.5, 0.5]]}", "Neighbours: Er has 12 Pt at 3.17 Å and 4 Er at 3.31 Å. Pt has 6 Pt at 2.70 Å and 6 Er at 3.17 Å [icosahedron].", "PET-OMat | PBE | Fd-3m | 18.66 | −1.122 | 36", "MACE-MPA-0 | PBE | Fd-3m | 18.71 | −1.130 | 34", "Each potential's energies are on its own scale. It relaxed the elements too, and the listed phases that were likeliest to compete: 3 compounds of other formulas. In PET-OMat the energy above these competing phases is 36 meV per atom, which is the height above the mixture.", "In each potential, the lowest mixture is 67% Er₃Pt₅ (from Alexandria, space group Cmcm) and 33% ErPt₃ (from the Materials Project, space group Pm-3m), by atoms.", "Relaxing the crystal took 3 steps in PET-OMat and 3 steps in MACE-MPA-0."]}, "run_times": {"this_calculation": ["The learned potentials MACE-MPA-0 and PET-OMat, relaxation in each, 7 runs: from 7 s (6 atoms) to 15 s (16 atoms) on 4 vCPUs, summing to 70 s.", "The learned potentials MACE-MPA-0, PET-MAD, PET-OMat and PET-OMATPES, relaxation in each (1 atom): 28 s on 4 vCPUs (AMD EPYC).", "Together these used 6.5 vCPU-minutes."]}}